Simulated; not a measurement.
{"formula": "YIn3S6", "space_group": "P2_1/m", "property": "point defect", "of": {"defect": "Y on In's site", "site": ["In", "2e", 0.9824, 0.25, 0.7048]}, "method": {"name": "r²SCAN supercell at one k-point, searched from several starting structures in PBEsol, corrected for its size, and set against HSE06's band edges", "program": "VASP 6.6.1, with our DFT code for the band edges and the permittivity, and pydefect 0.10.1 for the correction", "known_error": "This sort of defect wasn't checked systematically, but donors' levels deeper than 0.1 eV were 0.4 eV from measured ones on average, and anion vacancies' 0.6 eV, and localised holes were up to 0.8 eV too deep; formation energies were 0.5 eV off for Schottky and Frenkel pairs, nearly all in halides, and a like calculation of neutral oxygen vacancies was 0.8 eV off."}, "notes": ["The remaining notes are on the crystal's structure and ground state.", "The gap in r²SCAN is typically 20 to 30% too narrow, by our tests."], "caution": "Some of these results are doubtful; see the notes after them.", "structure": {"cell": {"a": 10.85, "b": 3.852, "c": 11.221, "beta": 111.95}, "sites": [["Y", "2e", 0.2019, 0.25, 0.051], ["In", "2e", 0.334, 0.25, 0.4387], ["In", "2e", 0.5962, 0.25, 0.1692], ["In", "2e", 0.9824, 0.25, 0.7048], ["S", "2e", 0.1049, 0.25, 0.4515], ["S", "2e", 0.2396, 0.25, 0.7976], ["S", "2e", 0.5616, 0.25, 0.3961], ["S", "2e", 0.5895, 0.25, 0.9283], ["S", "2e", 0.7606, 0.25, 0.7449], ["S", "2e", 0.9631, 0.25, 0.101]], "relaxed_in": "r²SCAN", "starting_structure": "a calculated one from the Alexandria database"}, "values": {"host_band_gap_eV": 1.98, "stable_charges": [1, 0], "transition_levels": [{"charges": "+1/0", "above_valence_band_eV": 0.06, "below_conduction_band_eV": 1.91, "kind": "hole localised at the defect"}], "formation_energy_with_fermi_level_at_valence_band_top_eV": {"+2": 0.06, "+1": -0.02, "0": 0.04}, "formation_energy_with_fermi_level_in_mid_gap_eV": 0.04, "growth_for_these_energies": {"favours_the_defect": "most", "chemical_potentials_from_elements_at_0_K_eV": {"Y": -6.02, "In": -1.92}, "in_equilibrium_with": ["the phases into which the crystal would decompose, in its place", "solid In₂S₃ from the Materials Project", "solid Y₂S₃ (structure by analogy)"]}, "unpaired_electrons": {"+1": 1, "0": 0}}, "ground_state": {"method": "r²SCAN", "program": "our DFT code", "energy_above_hull_meV_per_atom": 34, "magnetic_order": "none"}, "notes_on_the_results": {"notes": ["Charges from +2 to −2 were calculated, in a supercell of 60 atoms whose images lie 10.8 Å apart. There, at one mean-value k-point, away from Γ, VASP relaxed 18 defect structures with PBEsol, and then, with r²SCAN, the best at each charge that the defect held. A relaxation stops, often at its first step in the second functional, once it is predicted to gain under 4 meV more in the first or 8 meV in the second, and that gain is counted. One that runs out of steps may have up to 50 meV left. The size correction (after Kumagai and Oba) uses a static permittivity of 17 to 22 by axis. Of three sites it is on the one that is lowest at a charge of 0, by 0.04 and 0.20 eV in PBEsol. Its other charges were started only there, and on another site its levels may differ.", "Aligned by the mean electrostatic potential, HSE06's valence-band top lies 0.37 eV below r²SCAN's, and its conduction-band bottom 0.04 eV above r²SCAN's, whose gap is 1.57 eV with the supercell's settings. Unless it is said below, a deep level stays put while those edges move, so its depth changes by that edge's shift.", "At the level (+1/0) the hole is localised on a pair of S that were 3.26 Å apart. Its energy is taken from the orbital that it empties, in the distorted cell with that orbital filled, since r²SCAN would spread it out, and moves with the valence-band top from r²SCAN to HSE06.", "At a charge of 0, it has 7 S at 2.67 to 3.21 Å, where In had 6 S at 2.54 to 2.80 Å. At a charge of +1 the defect has the localised hole. It is shared by two S, which close from 3.26 to 2.84 Å and hold 38% and 29% of its orbital.", "At a charge of +2 it or the atoms near it can rearrange, but the best such structure that was found misses being stable by 0.08 eV where it comes nearest: it has 6 S at 2.59 to 2.99 Å, where In had 6 S at 2.54 to 2.80 Å (of which 1 S is now 3.18 Å away), and lies 0.6 Å off the site, and 2 S atoms have moved 0.7 to 0.8 Å off their sites, and two S have formed a bond of 2.17 Å.", "These energies put the crystal 34 meV per atom above its competing phases of other formulas, so it is taken as level with them, which narrows the chemical potentials' range or fixes them.", "These further numbers aren't settled. The distortion that traps the hole costs 0.87 eV, so that its light would peak at 1.04 eV.", "With the Fermi level less than 0.02 eV above the valence-band top its energy is below zero, so it would form until it had pushed the Fermi level back.", "The level (+1/0) lies so near the valence-band top that the charge +1 may not be stable. An electron that might trap itself beside it wasn't sought. Only the nearest neighbours are listed, so longer bonds may be left out. Where Y has a partly filled d shell, its levels are less sure, since r²SCAN misplaces such a shell."]}, "run_times": {"this_property": ["Our DFT code, r²SCAN single point (20 atoms, 24 k-points): 14 s on 4 vCPUs (Intel Xeon 6975P-C).", "Our DFT code, HSE06 single point with band energies (20 atoms, 30 k-points, bands at 3 k-points): 3.9 min on 16 vCPUs (AMD EPYC).", "Our DFT code, r²SCAN single point with band energies (20 atoms, 48 k-points, bands at 4 k-points): 21 s on 4 vCPUs (Intel Xeon).", "Our DFT code, r²SCAN DFPT Γ-point phonons, permittivity and Born charges with their ground state (20 atoms, 40 k-points, further k-points of its own for the field's response): 5.2 min on 4 vCPUs (AMD EPYC).", "pydefect, finite-size charge corrections, 17 runs: 2 to 3 s each on 4 vCPUs (Intel Xeon), summing to 35 s.", "Its runs, timed or not, include those on the perfect crystal, and any on an element, but not those behind its hull of competing phases."]}}